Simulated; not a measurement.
{"formula": "Na", "space_group": "P6_3/mmc", "property": "electric field gradients and quadrupole couplings", "method": {"name": "r²SCAN", "program": "dft", "known_error": "In our tests on 74 crystals, 83 quadrupole couplings of various elements lay typically 10% from the measured ones, and within 25% four times in five, though small ones can be far off."}, "notes": ["The gradients are for atoms at rest. Vzz is the tensor's principal value of largest size. A coupling is the size of eQVzz/h, for the isotope's tabulated quadrupole moment Q (Stone, IAEA, INDC(NDS)-0833, 2021)."], "caution": "Some of these results are doubtful; see the notes after them.", "structure": {"cell": {"a": 3.775, "c": 6.115}, "sites": [["Na", "2c", "1/3", "2/3", 0.25]], "relaxed_in": "r²SCAN", "starting_structure": "a calculated one from the Materials Project"}, "values": {"sites": {"Na": {"Vzz_1e21_V_per_m2": 0.01}}}, "ground_state": {"method": "r²SCAN", "program": "dft", "energy_above_hull_meV_per_atom": 0, "magnetic_order": "none"}, "notes_on_the_results": {"notes": ["At Na, a coarser mesh of k-points changes the gradient by 74%.", "At Na the asymmetry comes out as 0.00, with Vzz along c, and 23Na's coupling and highest NQR line as 0.017 and 0.009 MHz. Only Vzz is given as a value, and it shows only that the gradient is near zero, since in a metal so small a one may be mostly the k-mesh's noise."]}, "run_times": {"this_property": ["r²SCAN single point with electric field gradients, 2 runs (2 atoms): 7 s (6,776 k-points) and 14 s (16,200 k-points) on 4 vCPUs (AMD EPYC)."]}}